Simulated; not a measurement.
{"fragment": "CHCHCH", "formula": "C3H3", "face": "δ-Ni₂Si(100)", "about": "Part of a network of reactions for the thermal atomic layer deposition of Ni2Si on itself. The slab was cut from the crystal at rev-vdW-DF2's lattice (a = 5.016, b = 3.715, c = 7.040 Å), and is 6.9 Å thick, with its lowest 44% of atoms held and Ni outermost. In rev-vdW-DF2 it had the lowest surface energy, by only 1 to 3%, of 57 endings of 9 low-index faces that aren't polar, each in its smallest cell, at chemical potentials midway between those of the film's equilibria with its two neighbouring solids. In rev-vdW-DF2's tests of this slab with Cl, CO and an adatom, a finer k-mesh than the energies' moved an energy of adsorption by up to 0.007 eV (0.5%), a wider cell (where the site was the same) by 0.009 eV (0.7%), and more held layers by 0.07 eV (5.0%), where the percentages are of those energies' mean size. The film is taken to be this form of the crystal, though it may grow in another, or be amorphous.", "method": "Plane-wave PAW DFT. rev-vdW-DF2 made the structures and vibrations, from starts that learned potentials proposed, and r²SCAN+rVV10, optB88-vdW and RPBE are single points on those structures. optB88-vdW is close kin to rev-vdW-DF2, so their agreement shows little, and RPBE has no dispersion, so it binds large fragments too weakly. A star marks what is adsorbed. Each fragment is alone in its cell on a clean face, where a film that grows is crowded and rough. Energies are electronic, with no zero-point energy unless they say so. The slab is Ni48Si24, with its lowest 32 atoms held, in a cell of 1.05 nm² by 22.5 Å, with a dipole correction. Its k-mesh is 2×2 shifted for structures and 3×3 for energies, which are extrapolated from a Gaussian smearing of 0.2 eV. Each energy had a search for lower electronic states. rev-vdW-DF2's also tested for a magnet, and the other methods have spin only where it found one. Free molecules and solids were relaxed in rev-vdW-DF2 too, in cells and meshes of their own, and each method has one cutoff for them and the slab. Atoms count as bonded within 1.22 times the sum of their covalent radii plus 0.1 Å, and hollows of different stacking aren't told apart. Wavenumbers are with the slab held still, so by the reduced mass the stretch of a bond to one of its atoms is too low, by up to about half where that atom is much the lighter.", "search": "The learned potential PET-MAD relaxed 112 starts, which were made by docking it at random sites. It then tried 64 changes to the lowest. Another learned potential relaxed 144 more starts. DFT relaxed 4 of the proposed structures.", "known_errors": ["Against 9 binding energies of H, O and small molecules on Ru, Rh and Ir, derived from measurements, the mean absolute error was 0.33 eV (29% of the mean size) in rev-vdW-DF2, 0.49 (43%) in r²SCAN+rVV10, 0.33 (29%) in optB88-vdW and 0.29 (25%) in RPBE. In rev-vdW-DF2, all of them were too strong. RPBE's error is mostly that of NH₃ and two alkanes, which it binds too weakly or not at all. In rev-vdW-DF2, 7 differences between them of over 0.2 eV (0.61 on average) were 25% off, and 100% had the right sign. So rev-vdW-DF2 missed our pass mark (0.2 eV and 25%, with differences under 50% off and 85% right in sign). Trends between faces are barely tested. No measured case had a halogen, a precursor or a large ligand, or was on Mo or a compound.", "A random 75 early fragments were searched again, about three times as hard and from another seed. In rev-vdW-DF2 that found a state over 0.1 eV lower (3% of a mean formation energy) in 6 of them, by at most 0.8 eV. The larger ones among them had had about 50 to 65 starts on PET-MAD, where later ones have 112."], "first_starts_that_became_something_else_on_PET-MAD": {"cyclo[CHCHCH]*": 2, "CHCCH* + H*": 2}, "formation_energy_eV": {"reaction": "3 CH4(g) → CHCHCH* + 4.5 H2(g)", "rev-vdW-DF2": 3.17, "r²SCAN+rVV10": 3.37, "optB88-vdW": 3.22, "RPBE": 4.17, "range": "1.00 eV, 29% of their mean size (0.20 eV without RPBE)", "signs": "agree"}, "in_rev-vdW-DF2": {"bonded": "C to 1 Ni and 1 Si; C to 1 Ni; C to 2 Ni and 1 Si", "bonds_to_the_slab_Å": {"C1–Si(s)": [1.87], "C1–Ni(s)": [2.07], "C3–Ni(s)": [2.06], "C5–Ni(s)": [1.94, 2.19], "C5–Si(s)": [2.41]}, "own_bonds_Å": {"C1–H2": 1.1, "C1–C3": 1.42, "C3–H4": 1.1, "C3–C5": 1.43, "C5–H6": 1.1}, "bader_charge_e": -1.11, "bader_charges_e": {"C1": -0.79, "H2": 0.05, "C3": -0.07, "H4": 0.04, "C5": -0.38, "H6": 0.04}, "work_function_eV": {"clean": 4.95, "with_it": 4.58}, "d_band_centre_of_the_bonded_atoms_when_clean_eV": -1.33, "largest_move_of_a_slab_atom_Å": 0.25, "wavenumbers_cm-1": "173 227 252 366 440 496 645 754 802 936 1023 1119 1221 1277 1379 2935 2988 3015", "poses_and_their_eV_above_it_on_the_structures_mesh": [["C to 1 Ni and 1 Si (×2)", -0.05], ["C to 1 Ni and 1 Si; C to 1 Ni; C to 2 Ni and 1 Si", 0.0], ["C to 1 Ni and 1 Si (×2)", 0.27], ["C to 2 Ni (×2)", 0.3]], "structure_Å": "C1 0.00 0.00 1.14; H2 -0.86 0.32 1.74; C3 1.26 0.11 1.79; H4 1.23 0.50 2.82; C5 2.56 -0.01 1.21; H6 3.33 0.44 1.87; Si(s) -0.43 -0.46 -0.62; Ni(s) 1.21 1.32 0.12; Si(s) 3.33 0.95 -0.86; Ni(s) 3.57 -1.20 0.07"}, "run_times": ["a search for a fragment's poses with the learned potential PET-MAD (78 atoms): 344 s on 16 vCPUs (AMD EPYC).", "relaxations with a learned potential, and not DFT (78 atoms): 7 s on one shared H100.", "rev-vdW-DF2 relaxation of a slab, 5 runs (72 to 78 atoms): 23 to 105 s each on 16 vCPUs (AMD EPYC).", "rev-vdW-DF2 single point on a slab, with a search for lower electronic states, 4 runs (72 to 78 atoms): 21 to 237 s each on 16 vCPUs (AMD EPYC).", "r²SCAN+rVV10 single point on a slab, with a search for lower electronic states, 2 runs (72 to 78 atoms): 89 to 140 s each on 16 vCPUs (AMD EPYC).", "optB88-vdW single point on a slab, with a search for lower electronic states, 2 runs (72 to 78 atoms): 32 to 37 s each on 16 vCPUs (AMD EPYC).", "RPBE single point on a slab, with a search for lower electronic states, 2 runs (72 to 78 atoms): 26 to 35 s each on 16 vCPUs (AMD EPYC).", "rev-vdW-DF2 force constants of an adsorbate by finite differences in the DFT code (78 atoms): 401 s on 16 vCPUs (AMD EPYC)."]}